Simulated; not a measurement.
{"formula": "LaAl3(BO3)4", "space_group": "R32", "property": "pair of antisites", "of": {"defect": "Al and B on each other's sites", "ends_as": "another defect, in which an exchanged atom lies far from the site that it was given", "charge": 0}, "method": {"name": "r²SCAN supercell, relaxed in a fixed cell", "program": "dft", "known_error": "It wasn't checked against measurement; in our tests larger cells changed it by up to 0.52 eV, and may change it by more where the two atoms aren't neighbours or leave their sites."}, "notes": ["Two nearby atoms of unlike elements, from among Al, B and La, were exchanged in a supercell of 120 atoms that repeats every 11.1 Å, and all atoms were relaxed in the fixed cell.", "Only the neutral defect was calculated, though in a crystal with a gap a charged one may cost less.", "An element's sites are numbered in the order in which the structure lists them.", "The remaining notes are on the crystal's structure and ground state.", "The gap in r²SCAN is typically 20 to 30% too narrow, by our tests."], "caution": "Some of these results are doubtful; see the notes after them.", "values": {"energy_to_exchange_two_nearby_atoms_eV": 3.0}, "structure": {"cell": {"a": 9.366, "c": 7.357}, "sites": [["La", "3a", 0, 0, 0], ["Al", "9d", 0.5567, 0, 0], ["B", "3b", 0, 0, 0.5], ["B", "9e", 0.4402, 0, 0.5], ["O", "9e", 0.589, 0, 0.5], ["O", "9e", 0.8514, 0, 0.5], ["O", "18f", 0.0345, 0.2225, 0.195]], "relaxed_in": "r²SCAN", "starting_structure": "a calculated one from the Alexandria database"}, "ground_state": {"method": "r²SCAN", "program": "dft", "energy_above_hull_meV_per_atom": 0, "magnetic_order": "none"}, "notes_on_the_results": {"notes": ["The cheapest pair is Al–B1 (3.02 Å), whose exchange takes 3.00 eV.", "The exchanged B ends 1.1 Å and the exchanged Al ends 0.8 Å from the site that it was given, so the energy is that of what the swap turns into, and not of a plain pair of antisites. The distances that shorten by 0.4 Å or more, to under 3.6 Å, are 3 B–O from 1.88 to 1.38 Å, 1 B–La from 3.68 to 3.14 Å, 2 Al–O from 2.97 to 2.06 Å, 1 La–O from 3.93 to 3.02 Å, 1 Al–O from 2.97 to 2.21 Å, 2 B–B from 3.00 to 2.49 Å and 15 more, which may include new bonds. In all, 1 B and 1 Al move by 0.8 to 1.1 Å.", "The crystal's gap in r²SCAN is 5.41 eV, and the swap leaves 2.0 electrons in it, about 0.3 eV above the valence band. Its empty levels lie down to about 0.1 eV under the conduction band.", "A learned potential (PET-OMat) gave DFT its first guesses. It also pushed the atoms around this pair to look for other minima, and the lowest that it reached in that way led DFT to a higher form. Also relaxed: Al–B1 (3.02 Å) from a pushed guess, 0.60 eV higher; Al–La (3.69 Å) from its first guess, 0.80 eV higher; Al–La (3.69 Å) from a pushed guess, 0.83 eV higher; Al–B2 (3.00 Å), 0.89 eV higher; Al–B2 (3.04 Å), 1.10 eV higher. Further pairs were relaxed only with that potential, which puts Al–La (4.15 Å), B2–La (3.02 Å) and B1–La (3.68 Å) higher, though it can misrank them."]}, "run_times": {"this_property": ["The learned potential PET-OMat, relaxations of a supercell with an antisite pair (120 atoms, 7 defect positions): 3.1 min on 16 vCPUs (AMD EPYC).", "r²SCAN relaxation in a fixed cell, 7 runs (120 atoms, 8 k-points): from 41 s (5 steps) to 78 s (6 steps) on 16 vCPUs (Intel Xeon), summing to 6.6 min.", "r²SCAN single point, 13 runs (120 atoms): from 43 s to 2.3 min (both of those: 8 k-points, spin-polarised) on 16 vCPUs (Intel Xeon), summing to 15 min.", "r²SCAN single point, 2 runs (20 atoms): 17 s (48 k-points) and 38 s (162 k-points) on 4 vCPUs (Intel Xeon).", "Together these used 6.7 vCPU-hours.", "Its runs, timed or not, include those on the perfect crystal."]}}